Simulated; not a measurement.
{"formula": "TaS5", "space_group": "P2_1/m", "property": "orbital make-up of the electronic states", "method": {"name": "r²SCAN+rVV10, with Löwdin's projections of the states", "program": "our DFT code", "known_error": "In our tests on 61 crystals, our DFT code and VASP agreed within 0.05 eV on a centre and 1 point on a share nine times in ten, but another choice of orbitals often changes a share by 10 to 60% of itself, and typically moves a centre by 0.1 eV, or by 0.3 for an early metal's d and 0.7 for a metal's p."}, "notes": ["Our DFT code projects the states on free atoms' orbitals, made orthogonal by Löwdin's method, and our own script averages over energy, so counts and shares are approximate.", "A shell's centre is the mean energy of the middle 80% of its filled states, over all its element's atoms, and its marks are the means around their 10% and 90% points. Its count includes its share of the bonds, so a formally empty shell has one too.", "Energies are from the Fermi level, and states are counted down to −17 eV. A shell may have gaps between its marks, so its centre is a mean and needn't be a level. Weight in a distant band can pull a mark far out, and the centre too.", "Densities of states are of both spins, and are converged to about 5%, except beside narrow peaks and in dips. Those at the Fermi level are averaged over about 0.1 eV, so beside a steep edge they take in its tail.", "The rest of the states lies in shells that aren't named, such as most elements' outer s, or in no orbital, as between the atoms. Most metals' empty p shells aren't projected on, so their neighbours' counts and shares take in part of that weight.", "These states are calculated without spin–orbit coupling, which would split Ta 5d."], "values": {"filled_shells": {"Ta 5d": {"electrons_per_atom": 3.7, "centre_eV": null, "lower_mark_eV": null, "upper_mark_eV": -1.7}, "S 3p": {"electrons_per_atom": 4.2, "centre_eV": -4.34, "lower_mark_eV": -7.7, "upper_mark_eV": -1.8}}, "states_at_the_fermi_level_per_eV_per_atom": 0.27, "mean_states_per_eV_per_atom_in_ranges_from_the_fermi_level": {"−1.5 to 0 eV": 0.16, "−0.3 to 0 eV": 0.25, "0 to 0.3 eV": 0.27, "0 to 1.5 eV": 0.3}, "shares_at_the_fermi_level_percent": {"S 3p": 55, "Ta 5d": 38, "the rest": 7}, "states_at_the_fermi_level_per_eV_per_atom_of_its_element": {"Ta 5d": 0.63, "S 3p": 0.18}}, "structure": {"cell": {"a": 3.459, "b": 11.832, "c": 6.506, "beta": 105.35}, "sites": [["Ta", "2e", 0.2309, 0.25, 0.0852], ["S", "2e", 0.5837, 0.25, 0.8077], ["S", "4f", 0.147, 0.0499, 0.9227], ["S", "4f", 0.1451, 0.6628, 0.6651]], "relaxed_in": "r²SCAN+rVV10", "starting_structure": "a calculated one from the Alexandria database"}, "ground_state": {"method": "r²SCAN+rVV10", "program": "our DFT code", "energy_above_hull_meV_per_atom": 101, "magnetic_order": "none"}, "notes_on_the_results": {"notes": ["Part of Ta 5d lies far down, among the s bands, which pull its lower mark down to −11.0 eV, and can pull its centre too, which comes out at −4.57 eV, so neither is given as a value.", "Within 1.5 eV of the Fermi level the density of states, per eV and atom and averaged over about 0.1 eV, is highest (0.44) at +0.45 eV. It stays above half of that from −0.23 to +0.97 eV. Within 1.5 eV of the Fermi level it is lowest (0.030) at −1.10 eV."]}, "run_times": {"this_property": ["Our DFT code, r²SCAN+rVV10 single point with density of states (12 atoms, 198 k-points, 1,320-point k-mesh for the density of states): 30 s on 16 vCPUs (AMD EPYC)."]}}